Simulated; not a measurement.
{"formula": "SrYCuSe2S", "space_group": "Cmcm", "property": "band gap", "method": {"name": "HSE06, without phonons or spin–orbit coupling, but for the values that name the coupling", "program": "dft", "known_error": "In our tests on 80 compounds of Cu or Ag, HSE06 missed the measured gap by 0.35 eV on average, and was usually too narrow."}, "notes": ["Coordinates of k are in the reciprocal axes of the conventional cell."], "structure": {"cell": {"a": 4.041, "b": 13.399, "c": 10.32}, "sites": [["Sr", "4c", 0, 0.2613, 0.25], ["Y", "4a", 0, 0, 0], ["Cu", "4c", 0, 0.5253, 0.25], ["Se", "8f", 0, 0.3586, 0.5661], ["S", "4c", 0, 0.9294, 0.25]], "relaxed_in": "r²SCAN", "starting_structure": "a calculated one from the Open Quantum Materials Database"}, "values": {"band_gap_eV": 1.96, "gap_type": "indirect", "valence_top_at": "Γ", "conduction_bottom_at": "zone-boundary point k = (0, 1, 0)", "least_direct_gap_eV": 2.32, "least_direct_gap_at": "zone-boundary point k = (0, 1, 0)", "band_gap_with_spin_orbit_eV": 1.94}, "ground_state": {"method": "r²SCAN", "program": "dft", "energy_above_hull_meV_per_atom": 0, "band_gap_eV": 1.36, "magnetic_order": "none"}, "notes_on_the_results": {"notes": ["The gap with spin–orbit coupling is HSE06's, less the 0.02 eV that the coupling takes from the gap in r²SCAN on this structure."]}, "run_times": {"this_property": ["HSE06 single point with band energies (12 atoms, 81 k-points, bands at 5 k-points): 30 s on 16 vCPUs (AMD EPYC).", "r²SCAN+SOC single point with band energies (12 atoms, 48 k-points, with a search for the band edges over many further k-points): 14 s on 16 vCPUs (AMD EPYC).", "Together these used 12 vCPU-minutes.", "Of these, the runs added for a study of the band edges with spin–orbit coupling (methods run: r²SCAN+SOC) used 3.7 vCPU-minutes.", "A calculation may also rest on runs that weren't added for it."]}}